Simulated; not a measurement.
{"formula": "SrRuAl4", "space_group": "Pmma", "property": "Mössbauer parameters", "of": {"nucleus": "99Ru"}, "method": {"name": "r²SCAN", "program": "dft", "known_error": "In our tests its isomer shifts missed 11 measured ones by 0.06 mm/s on average, of a range of 1.9."}, "notes": ["The parameters are for atoms at rest. Velocities are for the γ ray of 89.4 keV. The coupling is eQVzz, for the excited level's tabulated quadrupole moment Q of +231 mb (Stone, IAEA, INDC(NDS)-0833, 2021).", "The isomer shift is against Ru metal, from the density at the nucleus by a straight line that is fitted to the measured shifts of 11 sites. Four of those are complex ions, which we calculated in salts of our own choice. We haven't compared this nucleus's calculated couplings with measured ones."], "caution": "Some of these results are doubtful; see the notes after them.", "structure": {"cell": {"a": 7.872, "b": 4.143, "c": 7.405}, "sites": [["Sr", "2e", 0.25, 0, 0.3896], ["Ru", "2e", 0.25, 0, 0.821], ["Al", "2a", 0, 0, 0], ["Al", "2f", 0.25, 0.5, 0.0483], ["Al", "4j", 0.0726, 0.5, 0.7287]], "relaxed_in": "r²SCAN", "starting_structure": "a calculated one from the Alexandria database"}, "values": {"sites": {"Ru": {"isomer_shift_mm_per_s": -0.21, "quadrupole_coupling_mm_per_s": 0.2, "Vzz_1e21_V_per_m2": 2.53, "asymmetry": 0.23, "Vzz_axis": "along c"}}}, "ground_state": {"method": "r²SCAN", "program": "dft", "energy_above_hull_meV_per_atom": 86, "magnetic_order": "none"}, "notes_on_the_results": {"notes": ["At Ru, a coarser mesh of k-points changes the quadrupole coupling by 0.04 mm/s.", "By Löwdin's projections, Ru's d orbitals hold 7.72 electrons, and dxy + dx²−y² − (dxz + dyz)/2 − dz² is −0.01, with z along the axis of Vzz. These counts move charge from anions to cations, so they compare only between sites with like neighbours, and to about 0.03 electron. A positive imbalance makes Vzz more positive, but uneven p orbitals, which aren't counted, often outweigh it."]}, "run_times": {"this_property": ["r²SCAN single point with electric field gradients (12 atoms, 792 k-points): 10 s on 16 vCPUs (AMD EPYC).", "r²SCAN single point with electric field gradients (12 atoms, 360 k-points): 16 s on 4 vCPUs (AMD EPYC).", "r²SCAN single point (12 atoms, 360 k-points): 23 s on 4 vCPUs (AMD EPYC).", "Together these used 5.3 vCPU-minutes."]}}